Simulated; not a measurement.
{"formula": "CoSn", "space_group": "P6/mmm", "property": "orbital make-up of the electronic states", "method": {"name": "r²SCAN, with Löwdin's projections of the states", "program": "our DFT code", "known_error": "In our tests on 61 crystals, our DFT code and VASP agreed within 0.05 eV on a centre and 1 point on a share nine times in ten, but another choice of orbitals often changes a share by 10 to 60% of itself, and typically moves a centre by 0.1 eV, or by 0.3 for an early metal's d and 0.7 for a metal's p."}, "notes": ["Our DFT code projects the states on free atoms' orbitals, made orthogonal by Löwdin's method, and our own script averages over energy, so counts and shares are approximate.", "A shell's centre is the mean energy of the middle 80% of its filled states, over all its element's atoms, and its marks are the means around their 10% and 90% points. Its count includes its share of the bonds, so a formally empty shell has one too.", "Energies are from the Fermi level, and states are counted down to −12 eV, or −17 for Sn 5s and Sn 5p. A shell may have gaps between its marks, so its centre is a mean and needn't be a level. Weight in a distant band can pull a mark far out, and the centre too.", "Densities of states are of both spins, and are converged to about 5%, except beside narrow peaks and in dips. Those at the Fermi level are averaged over about 0.1 eV, so beside a steep edge they take in its tail.", "The rest of the states lies in shells that aren't named, such as most elements' outer s, or in no orbital, as between the atoms. Most metals' empty p shells aren't projected on, so their neighbours' counts and shares take in part of that weight.", "These states are calculated without spin–orbit coupling, which would split Sn 5p.", "The remaining notes are on the crystal's structure and ground state.", "r²SCAN puts the magnetic metals Cr, Fe and Co too low in energy beside many of their compounds, so one that has been made can seem unstable, most of all where that element is among its competing phases. r²SCAN puts grey tin, the reference for Sn, about 0.1 eV per atom too far below white tin, the metal (against the real difference in Mehl et al., arXiv:2010.07168). So a metal's formation energy can be about 0.1 eV too high for each Sn atom, as our fit to measured intermetallics also finds, with a wide scatter. That changes its energy above the hull only where elemental Sn is a competing phase.", "r²SCAN can give a metal moments that are too large, or that the real one lacks, and can choose the wrong order."], "caution": "The crystal's structure or ground state is in some doubt; see the notes after the results.", "values": {"filled_shells": {"Co 3d": {"electrons_per_atom": 8.0, "centre_eV": -2.16, "lower_mark_eV": -4.0, "upper_mark_eV": -0.8}, "Sn 5s": {"electrons_per_atom": 1.5, "centre_eV": -8.11, "lower_mark_eV": -10.7, "upper_mark_eV": -4.0}, "Sn 5p": {"electrons_per_atom": 2.8, "centre_eV": -3.92, "lower_mark_eV": -8.0, "upper_mark_eV": -1.4}}, "states_at_the_fermi_level_per_eV_per_atom": 0.51, "mean_states_per_eV_per_atom_in_ranges_from_the_fermi_level": {"−1.5 to 0 eV": 1.09, "−0.3 to 0 eV": 0.38, "0 to 0.3 eV": 0.68, "0 to 1.5 eV": 0.64}, "shares_at_the_fermi_level_percent": {"Co 3d": 69, "Sn 5p": 24, "Sn 5s": 3, "the rest": 4}, "states_at_the_fermi_level_per_eV_per_atom_of_its_element": {"Co 3d": 0.7, "Sn 5s": 0.033, "Sn 5p": 0.24}}, "structure": {"cell": {"a": 5.256, "c": 4.291}, "sites": [["Co", "3f", 0.5, 0, 0], ["Sn", "1a", 0, 0, 0], ["Sn", "2d", "1/3", "2/3", 0.5]], "relaxed_in": "r²SCAN", "starting_structure": "a calculated one from the Materials Project"}, "ground_state": {"method": "r²SCAN", "program": "our DFT code", "energy_above_hull_meV_per_atom": 52, "magnetic_order": "antiferromagnetic"}, "notes_on_the_results": {"notes": ["Within 1.5 eV of the Fermi level the density of states, per eV and atom and averaged over about 0.1 eV, is highest (2.21) at −1.10 eV. It stays above half of that from −1.53 to −0.88 eV, which reaches beyond those 1.5 eV. Within 1.5 eV of the Fermi level it is lowest (0.26) at −0.30 eV.", "The remaining notes are on the crystal's structure and ground state.", "A non-collinear magnetic order, of which none was calculated, is likely to be lower.", "In its magnetic order, a distortion strains the crystal by up to 1.7% and shifts atoms by up to 0.02 Å, which is averaged out in the structure that is given."]}, "run_times": {"this_property": ["Our DFT code, r²SCAN single point with density of states (12 atoms, 256 k-points, 1,800-point k-mesh for the density of states, spin-polarised): 7.1 min on 16 vCPUs (Intel Xeon)."]}}